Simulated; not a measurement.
{"formula": "Cr4GaC2As", "space_group": "P-6m2", "property": "magnetic moments under pressure", "method": {"name": "r²SCAN, from cells of slightly less and more volume with the shape and atoms relaxed, at 0 K", "program": "dft", "known_error": "In our tests of r²SCAN on three strongly magnetic metals, the net moment's fall with pressure was within 12% of the measured one in two of them, but three times too small in YFe₂, and in 29 crystals whose d ln m/d ln V was 1 or more, another meta-GGA found no magnetic order in half, and typically differed by a factor of two in the rest."}, "notes": ["r²SCAN can give V, Cr or Mn moments that are too large, or that the real metal lacks, and may then make it far too soft. In one test, on ten metals in which a third or more of the atoms were of those elements and had at least 1 μB, three bulk moduli were 24 to 43% below the measured ones, and the rest within 18%.", "The remaining notes are on the crystal's structure and ground state.", "r²SCAN puts the magnetic metals Cr, Fe and Co too low in energy beside many of their compounds, so one that has been made can seem unstable, most of all where that element is among its competing phases.", "r²SCAN can give a metal moments that are too large, or that the real one lacks, and can choose the wrong order."], "structure": {"cell": {"a": 3.055, "c": 11.832}, "sites": [["Cr", "2g", 0, 0, 0.3455], ["Cr", "2h", "1/3", "2/3", 0.1742], ["Ga", "1a", 0, 0, 0], ["C", "2i", "2/3", "1/3", 0.2581], ["As", "1d", "1/3", "2/3", 0.5]], "relaxed_in": "r²SCAN", "starting_structure": "a calculated one from the Open Quantum Materials Database"}, "values": {"log_moment_slope_with_log_volume": 1.33, "hydrostatic_bulk_modulus_GPa": 146}, "ground_state": {"method": "r²SCAN", "program": "dft", "energy_above_hull_meV_per_atom": 54, "magnetic_order": "ferrimagnetic"}, "notes_on_the_results": {"notes": ["With 2% less and more volume (steps of 0.02 in ln V), and the shape and atoms relaxed, in the same magnetic order, the pressure changes by +3.03 and −2.81 GPa, which is a bulk modulus of 146 GPa. Each 1% of volume changes a by 0.31% and c by 0.38%.", "The integral of the spin density's size, which is 1.23 μB per atom, changes by −2.75% when squeezed and by +2.56% when stretched, so d ln m/d ln V is 1.33. The net moment changes by +0.024 and −0.036 μB per formula unit."]}, "run_times": {"this_property": ["r²SCAN relaxation in a fixed cell, 5 runs (8 atoms, 1,280 k-points, spin-polarised): from 13 s to 34 s (both of those: 3 steps) on 16 vCPUs, summing to 2.0 min."]}}